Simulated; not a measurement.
{"formula": "Rb2Sn(OH)6", "space_group": "R-3", "property": "spin–orbit splittings at the band edges", "method": {"name": "r²SCAN with spin–orbit coupling", "program": "dft", "known_error": "In our tests on 11 semiconductors with no atom heavier than tellurium, r²SCAN's split-off energies were typically 5% under the measured ones (in Carrier and Wei, arXiv:cond-mat/0403409), while its gaps are usually too narrow, and its spin splittings have had only one test against measurement (Sakano et al., arXiv:1205.3005)."}, "notes": ["The bands, and so the gap, were made self-consistent with spin–orbit coupling, with no atom moved.", "The crystal has an inversion, which with time reversal keeps every level twofold, so no band's spins are split.", "The remaining notes are on the crystal's structure and ground state.", "The gap in r²SCAN is typically 20 to 30% too narrow, by our tests."], "structure": {"cell": {"a": 6.793, "c": 12.818}, "sites": [["Rb", "6c", 0, 0, 0.291], ["Sn", "3a", 0, 0, 0], ["O", "18f", 0.0506, 0.4715, 0.7597], ["H", "18f", 0.0148, 0.5698, 0.8011]], "relaxed_in": "r²SCAN", "starting_structure": "a calculated one, made by putting other elements into a structure from the Materials Project or the Crystallography Open Database and relaxing it with the learned potential PET-OMat"}, "values": {"r²SCAN_gap_without_the_coupling_eV": 4.5, "r²SCAN_gap_with_the_coupling_eV": 4.5, "valence_top_at": "Γ", "conduction_bottom_at": "Γ", "valence_spin_splitting_meV": 0, "valence_spin_splitting_coefficient_α_eV_Å": 0, "conduction_spin_splitting_meV": 0, "conduction_spin_splitting_coefficient_α_eV_Å": 0}, "ground_state": {"method": "r²SCAN", "program": "dft", "energy_above_hull_meV_per_atom": 0, "magnetic_order": "none"}, "notes_on_the_results": {"notes": ["Without the coupling, neither edge is a threefold level that lies clear of the other bands, so no split-off energy is given."]}, "run_times": {"this_property": ["r²SCAN+SOC single point with band energies (15 atoms, 4×4×4 k-mesh, with a search for the band edges over many further k-points): 7 s on 16 vCPUs (Intel Xeon)."]}}